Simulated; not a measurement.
{"formula": "Pb2SmAl3O8", "space_group": "Pn-3m", "property": "effective masses", "method": {"name": "r²SCAN without spin–orbit coupling or phonons, as the bare bands' conductivity masses, averaged over each edge's carriers at 300 K", "program": "Our DFT code and BoltzTraP2 26.3.1", "known_error": "Without spin–orbit coupling, masses in compounds of Tl, Pb, Bi, Po or At can be far off, and in our tests on two lead chalcogenides were about four times the measured ones or more."}, "notes": ["The distance to the next band is the least at one k-point, among the states within 0.1 eV of the edge.", "Spin–orbit coupling on its heavy atoms can change the masses markedly.", "Real 4f levels, which are left out, can lie within the gap, and then take the place of a band edge.", "The remaining notes are on the crystal's structure and ground state.", "Sm is calculated as trivalent, with its 4f electrons held in the core, so their moment and levels are left out. Its PAW file is pslibrary's, regenerated with an added f projector that was set by agreement with VASP.", "Sm's empty 4f level may really lie below the conduction band, and narrow the gap.", "The gap in r²SCAN is usually too narrow, unless a real 4f level lies inside it.", "With spin–orbit coupling a gap in r²SCAN is usually too narrow, so it needn't be nearer the real one than the gap without.", "The ground state's values with spin–orbit coupling are our DFT code's without it, plus the changes that VASP finds in r²SCAN, since our DFT code can't add it with our PAW files that hold 4f electrons in the core."], "caution": "The crystal's structure or ground state is in some doubt; see the notes after the results.", "structure": {"origin_choice": 2, "cell": {"a": 9.506}, "sites": [["Pb", "8e", 0.3832, 0.3832, 0.3832], ["Sm", "4b", 0, 0, 0], ["Al", "12f", 0.5, 0.25, 0.75], ["O", "8e", 0.1404, 0.1404, 0.1404], ["O", "24k", 0.0928, 0.0928, 0.7642]], "relaxed_in": "r²SCAN", "starting_structure": "a measured one from the Crystallography Open Database"}, "values": {"electron_mass_mₑ": 0.79, "electron_density_of_states_mass_mₑ": 1.7, "effective_density_of_conduction_states_at_300_K_per_cm3": 5.7e+19, "conduction_bottom_at": "R", "distance_to_the_next_conduction_band_eV": 0.0, "hole_mass_mₑ": 3.0, "hole_density_of_states_mass_mₑ": 6.5, "effective_density_of_valence_states_at_300_K_per_cm3": 4.2e+20, "valence_top_at": "Γ", "distance_to_the_next_valence_band_eV": 0.0}, "ground_state": {"method": "r²SCAN", "program": "our DFT code", "energy_above_hull_meV_per_atom": 18, "magnetic_order_without_4f_moments": "none"}, "notes_on_the_results": {"notes": ["Three bands meet at the conduction bottom, to within 5 meV.", "Three bands meet at the valence top, to within 5 meV.", "The remaining notes are on the crystal's structure and ground state.", "The ground state's band edges weren't searched for again with spin–orbit coupling, so its gap with that may be too wide."]}, "run_times": {"this_property": ["Our DFT code, r²SCAN single point with band energies, 6 runs (56 atoms, 3×3×3 k-mesh): from 11 s (bands at 8 k-points) to 2.6 min (bands at 320 k-points) on 16 vCPUs (AMD EPYC), summing to 6.7 min.", "BoltzTraP2, band interpolation and Boltzmann transport (56 atoms, 11 bands, 177 irreducible k-points): 6 s on 4 vCPUs (AMD EPYC).", "Together these used 1.8 vCPU-hours."]}}